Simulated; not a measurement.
{"formula": "GdMnO3", "space_group": "Pnma", "property": "formation and cohesive energy", "units": {"formation energy": "eV per atom", "cohesive energy": "eV per atom"}, "notes": ["The measured volume is a single paper's, mostly at room temperature, and other papers' can differ from it by 1 or 2%.", "These energies are for 0 K, without zero-point motion, and without spin–orbit coupling unless their method names it.", "The starting structure is a measured one from the Crystallography Open Database, with 20 atoms in the primitive cell.", "The ground states with a U are in r²SCAN+U (U = 1.7 eV on Mn) and PBE+U (U = 3.9 eV on Mn).", "Each ground state has the lowest of a few collinear magnetic orders, which needn't be the real crystal's.", "A method without structure_from relaxed the crystal itself. Its time sums all of its runs on this crystal, with any search of magnetic orders. A method with structure_from starts from that ground state, whose runs its time leaves out, and so does one with relaxed_again_from, which then relaxes the crystal by its own method. Runs on elements and free atoms, which many crystals share, are mostly left out too. Machines differ, so like runs' times can differ severalfold. K-points are counted before symmetry."], "notes_on_several_methods": [{"methods": ["LDA", "PBEsol", "optB86b-vdW", "optB88-vdW", "PBE+D3", "rev-vdW-DF2", "revPBE+D3", "vdW-DF-cx", "vdW-DF3-opt2", "r²SCAN+D3", "r²SCAN+rVV10"], "note": "The ground state's runs didn't search the filling of the open d or f shell, so a state of lower energy, perhaps with a gap, may have been missed."}], "calculated": {"the local density approximation": [{"method": "LDA", "program": "our DFT code", "notes": ["Its PAW files were made for PBE, and in tests two programs' LDA formation energies typically differed by 0.01 eV per atom, and by 0.02 in oxides."], "values": {"formation energy": -2.88}, "volume_above_measured_percent": -9.3, "magnetic_order": "ferrimagnetic", "vCPU_hours": 4.9, "longest_run": "Our DFT code, LDA single point (20 atoms, 96 k-points, spin-polarised, light settings): 3.0 min on 4 vCPUs (Intel Xeon)", "notes_on_the_results": {"notes": ["Its formation energy is from hcp Gd (space group P6_3/mmc, antiferromagnetic in LDA, unlike the real metal), α-Mn (space group I-43m) and O₂ molecules."]}}], "GGAs": [{"method": "BLYP", "program": "our DFT code", "values": {"formation energy": -2.727}, "volume_above_measured_percent": 6.4, "magnetic_order": "antiferromagnetic", "vCPU_hours": 4.4, "longest_run": "Our DFT code, BLYP single point with band energies (40 atoms, 80 k-points, bands at 111 k-points, spin-polarised): 3.0 min on 16 vCPUs (AMD EPYC)", "notes_on_the_results": {"notes": ["Its relaxed structure has space group P2_12_12_1.", "Its formation energy is from hcp Gd (space group P6_3/mmc, antiferromagnetic in BLYP, unlike the real metal), α-Mn (space group I-43m, taken as ferrimagnetic, unlike the real metal) and O₂ molecules."]}}, {"method": "PBE", "program": "our DFT code", "values": {"formation energy": -2.595}, "volume_above_measured_percent": 1.9, "magnetic_order": "antiferromagnetic", "vCPU_hours": 5.7, "longest_run": "Our DFT code, PBE single point with band energies (40 atoms, 96 k-points, bands at 100 k-points, spin-polarised): 2.6 min on 16 vCPUs (AMD EPYC)", "notes_on_the_results": {"notes": ["Its formation energy is from hcp Gd (space group P6_3/mmc, antiferromagnetic in PBE, unlike the real metal), α-Mn (space group I-43m, taken as ferrimagnetic, unlike the real metal) and O₂ molecules."]}}, {"method": "PBEsol", "program": "our DFT code", "values": {"formation energy": -2.66}, "volume_above_measured_percent": -3.8, "magnetic_order": "ferrimagnetic", "vCPU_hours": 3.9, "longest_run": "Our DFT code, PBEsol single point (20 atoms, 90 k-points, spin-polarised, light settings): 65 s on 4 vCPUs (Intel Xeon)", "notes_on_the_results": {"notes": ["Its formation energy is from hcp Gd (space group P6_3/mmc, antiferromagnetic in PBEsol, unlike the real metal), α-Mn (space group I-43m, taken as ferrimagnetic, unlike the real metal) and O₂ molecules."]}}, {"method": "revPBE", "program": "our DFT code", "values": {"formation energy": -2.461}, "volume_above_measured_percent": 4.9, "magnetic_order": "ferrimagnetic", "vCPU_hours": 2.9, "longest_run": "Our DFT code, revPBE single point (20 atoms, 160 k-points, spin-polarised): 76 s on 4 vCPUs (Intel Xeon)", "notes_on_the_results": {"notes": ["Its formation energy is from ferromagnetic hcp Gd (space group P6_3/mmc), α-Mn (space group I-43m, taken as ferrimagnetic, unlike the real metal) and O₂ molecules."]}}, {"method": "RPBE", "program": "our DFT code", "values": {"formation energy": -2.454}, "volume_above_measured_percent": 5.9, "magnetic_order": "ferrimagnetic", "vCPU_hours": 3.0, "longest_run": "Our DFT code, RPBE single point (20 atoms, 160 k-points, spin-polarised): 66 s on 4 vCPUs (Intel Xeon)", "notes_on_the_results": {"notes": ["Its formation energy is from ferromagnetic hcp Gd (space group P6_3/mmc), α-Mn (space group I-43m, taken as ferrimagnetic, unlike the real metal) and O₂ molecules."]}}], "GGAs with dispersion forces": [{"method": "BEEF-vdW", "program": "VASP 6.6.1", "values": {"formation energy": -2.675}, "volume_above_measured_percent": 4.5, "magnetic_order": "ferrimagnetic", "notes_on_the_results": {"notes": ["Its formation energy is from hcp Gd (space group P6_3/mmc, antiferromagnetic in BEEF-vdW, unlike the real metal), α-Mn (space group I-43m, taken as ferrimagnetic, unlike the real metal) and O₂ molecules."]}}, {"method": "optB86b-vdW", "program": "VASP 6.6.1", "values": {"formation energy": -2.817}, "volume_above_measured_percent": -1.9, "magnetic_order": "ferrimagnetic", "notes_on_the_results": {"notes": ["Its formation energy is from hcp Gd (space group P6_3/mmc, antiferromagnetic in optB86b-vdW, unlike the real metal), antiferromagnetic γ-Mn (space group I4/mmm, not its usual form) and O₂ molecules."]}}, {"method": "optB88-vdW", "program": "VASP 6.6.1", "values": {"formation energy": -2.898}, "volume_above_measured_percent": -0.5, "magnetic_order": "ferrimagnetic", "notes_on_the_results": {"notes": ["Its formation energy is from hcp Gd (space group P6_3/mmc, antiferromagnetic in optB88-vdW, unlike the real metal), antiferromagnetic γ-Mn (space group I4/mmm, not its usual form) and O₂ molecules."]}}, {"method": "PBE+D3", "program": "our DFT code", "values": {"formation energy": -2.677}, "volume_above_measured_percent": -1.6, "magnetic_order": "ferrimagnetic", "vCPU_hours": 4.6, "longest_run": "Our DFT code, PBE+D3 relaxation (20 atoms, 180 k-points, spin-polarised, 9 steps): 80 s on 16 vCPUs (Intel Xeon)", "notes_on_the_results": {"notes": ["Its formation energy is from hcp Gd (space group P6_3/mmc, antiferromagnetic in PBE+D3, unlike the real metal), antiferromagnetic γ-Mn (space group I4/mmm, not its usual form) and O₂ molecules."]}}, {"method": "rev-vdW-DF2", "program": "VASP 6.6.1", "values": {"formation energy": -2.796}, "volume_above_measured_percent": -1.5, "magnetic_order": "ferrimagnetic", "notes_on_the_results": {"notes": ["Its formation energy is from hcp Gd (space group P6_3/mmc, antiferromagnetic in rev-vdW-DF2, unlike the real metal), antiferromagnetic γ-Mn (space group I4/mmm, not its usual form) and O₂ molecules."]}}, {"method": "revPBE+D3", "program": "our DFT code", "values": {"formation energy": -2.611}, "volume_above_measured_percent": -1.3, "magnetic_order": "ferrimagnetic", "vCPU_hours": 5.0, "longest_run": "Our DFT code, revPBE+D3 relaxation (20 atoms, 180 k-points, spin-polarised, 8 steps): 2.4 min on 16 vCPUs (Intel Xeon)", "notes_on_the_results": {"notes": ["Its formation energy is from hcp Gd (space group P6_3/mmc, antiferromagnetic in revPBE+D3, unlike the real metal), antiferromagnetic γ-Mn (space group I4/mmm, not its usual form) and O₂ molecules."]}}, {"method": "rVV10", "program": "VASP 6.6.1", "values": {"formation energy": -2.817}, "volume_above_measured_percent": 2.8, "magnetic_order": "antiferromagnetic, undecided", "notes_on_the_results": {"notes": ["Its formation energy is from hcp Gd (space group P6_3/mmc, antiferromagnetic in rVV10, unlike the real metal), antiferromagnetic γ-Mn (space group I4/mmm, not its usual form) and O₂ molecules."]}}, {"method": "vdW-DF-cx", "program": "VASP 6.6.1", "values": {"formation energy": -2.762}, "volume_above_measured_percent": -2.9, "magnetic_order": "ferrimagnetic", "notes_on_the_results": {"notes": ["Its formation energy is from hcp Gd (space group P6_3/mmc, antiferromagnetic in vdW-DF-cx, unlike the real metal), antiferromagnetic fcc Mn (space group Fm-3m, not its usual form) and O₂ molecules."]}}, {"method": "vdW-DF2", "program": "VASP 6.6.1", "values": {"formation energy": -2.941}, "volume_above_measured_percent": 8.3, "magnetic_order": "antiferromagnetic, undecided", "notes_on_the_results": {"notes": ["Its formation energy is from hcp Gd (space group P6_3/mmc, antiferromagnetic in vdW-DF2, unlike the real metal), antiferromagnetic γ-Mn (space group I4/mmm, not its usual form) and O₂ molecules."]}}, {"method": "vdW-DF3-opt2", "program": "VASP 6.6.1", "values": {"formation energy": -2.828}, "volume_above_measured_percent": -2.0, "magnetic_order": "ferrimagnetic", "notes_on_the_results": {"notes": ["Its formation energy is from hcp Gd (space group P6_3/mmc, antiferromagnetic in vdW-DF3-opt2, unlike the real metal), antiferromagnetic fcc Mn (space group Fm-3m, not its usual form) and O₂ molecules."]}}], "meta-GGAs": [{"method": "LAK", "program": "VASP 6.6.1", "values": {"formation energy": -2.987}, "volume_above_measured_percent": 3.3, "magnetic_order": "ferrimagnetic"}, {"method": "r²SCAN", "program": "our DFT code", "values": {"formation energy": -2.976, "cohesive energy": 6.13}, "volume_above_measured_percent": -0.1, "magnetic_order": "ferrimagnetic", "vCPU_hours": 4.0, "longest_run": "Our DFT code, r²SCAN relaxation (40 atoms, 36 k-points, spin-polarised, 5 steps): 1.9 min on 16 vCPUs (AMD EPYC)", "notes_on_the_results": {"notes": ["Its formation energy is from ferromagnetic hcp Gd (space group P6_3/mmc), antiferromagnetic δ-Mn (space group Im-3m, lower in r²SCAN than its usual form) and O₂ molecules."]}}, {"method": "r²SCAN", "program": "VASP 6.6.1", "values": {"formation energy": -2.987, "cohesive energy": 6.12}, "volume_above_measured_percent": 0.0, "magnetic_order": "ferrimagnetic", "notes_on_the_results": {"notes": ["Its formation energy is from ferromagnetic hcp Gd (space group P6_3/mmc), antiferromagnetic δ-Mn (space group Im-3m, lower in r²SCAN than its usual form) and O₂ molecules."]}}, {"method": "r²SCAN+D3", "program": "our DFT code", "values": {"formation energy": -3.021}, "volume_above_measured_percent": -1.0, "magnetic_order": "ferrimagnetic, undecided", "vCPU_hours": 5.1, "longest_run": "Our DFT code, r²SCAN+D3 single point (40 atoms, 200 k-points, spin-polarised): 3.7 min on 16 vCPUs (AMD EPYC)"}, {"method": "r²SCAN+D4", "program": "our DFT code", "values": {"formation energy": -3.031}, "volume_above_measured_percent": -0.8, "magnetic_order": "ferrimagnetic", "vCPU_hours": 5.7, "longest_run": "Our DFT code, r²SCAN+D4 single point (40 atoms, 200 k-points, spin-polarised): 4.8 min on 16 vCPUs (Intel Xeon)"}, {"method": "r²SCAN+rVV10", "program": "our DFT code", "values": {"formation energy": -3.045, "cohesive energy": 6.3}, "volume_above_measured_percent": -1.2, "magnetic_order": "ferrimagnetic, undecided", "vCPU_hours": 5.1, "longest_run": "Our DFT code, r²SCAN+rVV10 single point (40 atoms, 200 k-points, spin-polarised): 3.4 min on 16 vCPUs (AMD EPYC)", "notes_on_the_results": {"notes": ["Its formation energy is from ferromagnetic hcp Gd (space group P6_3/mmc), antiferromagnetic δ-Mn (space group Im-3m, lower in r²SCAN+rVV10 than its usual form) and O₂ molecules."]}}], "functionals with a Hubbard U": [{"method": "PBE+U", "program": "our DFT code", "is_fitted_to_such_measurements": true, "notes": ["The reference energies of O₂, F₂, Cl₂ and each metal with a U, and most values of U, were fitted to measured formation enthalpies, which may have included this crystal's."], "values": {"formation energy": -2.894}, "volume_above_measured_percent": 4.1, "magnetic_order": "ferrimagnetic", "vCPU_hours": 2.9, "longest_run": "Our DFT code, PBE+U single point (20 atoms, 54 k-points, spin-polarised, light settings): 84 s on 4 vCPUs (Intel Xeon)", "notes_on_the_results": {"notes": ["Its formation energy is from hcp Gd (space group P6_3/mmc, antiferromagnetic in PBE, unlike the real metal), Mn's fitted energy and O₂'s fitted energy."]}}, {"method": "r²SCAN+U", "program": "our DFT code", "is_fitted_to_such_measurements": true, "notes": ["The reference energies of O₂, F₂, Cl₂ and each metal with a U, and most values of U, were fitted to measured formation enthalpies, which may have included this crystal's."], "values": {"formation energy": -2.985}, "volume_above_measured_percent": 0.6, "magnetic_order": "ferrimagnetic", "vCPU_hours": 2.5, "longest_run": "Our DFT code, r²SCAN+U single point with band energies (20 atoms, 160 k-points, bands at 13 k-points, spin-polarised): 2.9 min on 4 vCPUs (AMD EPYC 7R43)"}], "hybrid functionals": [{"method": "B3LYP", "program": "our DFT code", "values": {"formation energy": -2.958}, "volume_above_measured_percent": 3.5, "magnetic_order": "ferrimagnetic", "vCPU_hours": 11, "longest_run": "Our DFT code, B3LYP relaxation (20 atoms, 32 k-points, spin-polarised, 7 steps): 7.4 min on 16 vCPUs (Intel Xeon)"}, {"method": "HSE06", "program": "our DFT code", "values": {"formation energy": -2.787}, "volume_above_measured_percent": 0.3, "magnetic_order": "ferrimagnetic", "vCPU_hours": 9.4, "longest_run": "Our DFT code, HSE06 single point (20 atoms, 32 k-points, spin-polarised): 4.8 min on 16 vCPUs (Intel Xeon)"}, {"method": "HSEsol", "program": "our DFT code", "values": {"formation energy": -2.902}, "volume_above_measured_percent": -2.5, "magnetic_order": "ferrimagnetic", "vCPU_hours": 17, "longest_run": "Our DFT code, HSEsol relaxation (20 atoms, 32 k-points, spin-polarised, 8 steps): 16 min on 16 vCPUs (Intel Xeon)"}, {"method": "PBE0", "program": "our DFT code", "values": {"formation energy": -2.805}, "volume_above_measured_percent": 0.3, "magnetic_order": "ferrimagnetic", "vCPU_hours": 11, "longest_run": "Our DFT code, PBE0 relaxation (20 atoms, 32 k-points, spin-polarised, 5 steps): 5.6 min on 16 vCPUs (Intel Xeon)"}, {"method": "r²SCAN0", "program": "our DFT code", "values": {"formation energy": -2.977}, "volume_above_measured_percent": -0.9, "magnetic_order": "ferrimagnetic", "vCPU_hours": 10, "longest_run": "Our DFT code, r²SCAN0 single point (20 atoms, 32 k-points, spin-polarised): 5.1 min on 16 vCPUs (Intel Xeon)", "notes_on_the_results": {"notes": ["Its formation energy is from hcp Gd (space group P6_3/mmc, antiferromagnetic in the lowest state that our search found in r²SCAN0, unlike the real metal), antiferromagnetic δ-Mn (space group Im-3m, not its usual form) and O₂ molecules."]}}, {"method": "r²SCANh", "program": "our DFT code", "values": {"formation energy": -2.984}, "volume_above_measured_percent": -0.4, "magnetic_order": "ferrimagnetic", "vCPU_hours": 9.1, "longest_run": "Our DFT code, r²SCANh single point (20 atoms, 32 k-points, spin-polarised): 4.4 min on 16 vCPUs (Intel Xeon)"}]}, "without_a_value": [{"methods": ["AM05 in VASP"], "why": "It ran, and gave no value of this that we count. Its report says: Elemental O couldn't be calculated in AM05, so there is no formation energy."}, {"methods": ["SCAN in VASP"], "why": "Our set-up doesn't run it."}, {"methods": ["revTPSS in VASP"], "why": "Our set-up doesn't run it."}, {"methods": ["MS2 in VASP"], "why": "Our set-up doesn't run it."}, {"methods": ["OFR2 in VASP"], "why": "Our set-up doesn't run it."}], "notes_on_the_results": {"notes_on_several_methods": [{"methods": ["LAK", "r²SCAN+D3", "r²SCAN+D4", "B3LYP", "HSE06", "HSEsol", "PBE0", "r²SCANh"], "note": "Its formation energy is from ferromagnetic hcp Gd (space group P6_3/mmc), antiferromagnetic δ-Mn (space group Im-3m, not its usual form) and O₂ molecules."}]}}